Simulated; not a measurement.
{"formula": "Zr5Ru4Pt", "space_group": "P4/mmm", "property": "optical response and colour of a metal", "method": {"name": "r²SCAN", "program": "dft", "known_error": "In our tests on 21 metals, its reflectance near 633 nm missed the measured one by 4 percentage points in the median, but by 19 to 28 in copper, TiN and AuAl₂, and in an earlier test by 38 in VN."}, "notes": ["The spectrum is that of independent particles, without local fields or spin–orbit coupling. The free electrons' damping isn't calculated, but taken as 0.1 eV. The transitions between bands are smeared by 0.1 eV, and their lifetimes, which would smooth peaks and dips, are left out.", "A reflectance is a flat surface's at normal incidence, and the colour is that of its mirror reflection in daylight. They and ε are means over polarisations. The film is free-standing and has that mean ε, and the sunlight is AM1.5G. The sphere is far smaller than the wavelength, and a value for a range is a mean over photon energy. The dip is the lowest clear local minimum from 390 to 750 nm, and its place is only rough.", "The lowest plasmon is taken as the first energy at which ε₁ rises through zero with an ε₂ under 2, or under 5 if that zero is sharp. The strongest peak of energy loss can lie far higher. Over 8 eV ε₁ often grazes zero, so the plasmon can be many eV wide, and another zero could have counted. Its energy hasn't been tested against measurement."], "values": {"unscreened_plasma_energy_of_free_electrons_eV": 4.42, "least_unscreened_plasma_energy_over_polarisations_eV": 4.36, "polarisation_of_plasmon_and_onset": "none, as they are those of the mean ε", "lowest_plasmon_eV": 11.89, "interband_onset_eV": null, "reflectance_percent": {"450 nm": 45, "550 nm": 47, "633 nm": 50, "650 nm": 52}, "permittivity_at_633_nm": {"ε1": 1.3, "ε2": 18}, "dip_in_reflectance": {"wavelength_nm": 460, "reflectance_percent": 44}, "interband_ε2": {"0.5 eV": 67, "0.75 eV": 42, "1 eV": 34, "1.25 eV": 28, "1.5 eV": 23, "2 eV": 17, "3 eV": 18, "5 eV": 14}, "colour_CIELAB": {"L*": 74, "a*": 2, "b*": 2, "C*": 3}, "sunlight_absorbed_by_an_opaque_piece_percent": 43, "daylight_through_a_10_nm_film_percent": 26, "width_of_hyperbolic_range_eV": 0.0, "absorption_of_a_small_sphere_in_water_um2_per_um3": {"400 to 700 nm": 12, "700 to 1350 nm": 5.4}, "mean_interband_ε2_from_800_to_2500_nm": 36}, "structure": {"cell": {"a": 3.26, "c": 16.548}, "sites": [["Zr", "1a", 0, 0, 0], ["Zr", "2g", 0, 0, 0.1974], ["Zr", "2g", 0, 0, 0.3953], ["Ru", "2h", 0.5, 0.5, 0.0987], ["Ru", "2h", 0.5, 0.5, 0.2962], ["Pt", "1d", 0.5, 0.5, 0.5]], "relaxed_in": "r²SCAN", "starting_structure": "a calculated one from the Alexandria database"}, "ground_state": {"method": "r²SCAN", "program": "dft", "energy_above_hull_meV_per_atom": 65, "magnetic_order": "none"}, "notes_on_the_results": {"notes": ["The free electrons' plasma energy is 4.42 eV (4.4 across c and 4.5 along c). The mean ε₁ first rises through zero at 1.80 eV, but with an ε₂ of 20 that is too damped to count as a plasmon. The lowest zero that is sharp, or has little loss, is the plasmon at 11.89 eV.", "Up to 8 eV, the mean ε₂ of the transitions between bands has a local peak of 21 at 3.8 eV. It is already over 1 at 0.3 eV, the lowest energy that is looked at, so no onset is given. A clear window, in which it stays under 1 just above the plasmon, is looked for only where the plasmon lies under 5 eV.", "At 633 nm, depending on the polarisation, it reflects 53% across c and 45% along c, a contrast of 8 points.", "The absorption of a small sphere of it in water has no strong, clear peak between 0.5 and 5 eV, but rises to 39 μm² per μm³ by 5 eV. The sphere's plasmon needs ε₁ near −3.5 and a small ε₂.", "From 1.41 eV to 1.88 eV, ε₁ is negative for one polarisation and positive for another. But to count as hyperbolic it has to be larger in size than ε₂ in both, and no such range is 0.05 eV wide. Within that stretch it comes nearest at 1.60 eV, where ε is 2.4 + 25i across c and −6.3 + 18i along c."]}, "run_times": {"this_property": ["r²SCAN single point with independent-particle optics (10 atoms, 507 k-points, 176 bands, k·p interpolation between the k-points): 1.8 min on 4 vCPUs (Intel Xeon)."]}}